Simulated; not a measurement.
{"material": "amorphous SiO₂/largely crystalline HfO₂ with an oxide layer of 50% Ba and 50% Nb", "family": "dipole layers between amorphous silica and largely crystalline hafnia", "design": {"dopant": "Ba", "codopant": "Nb", "share": 50}, "added_cations_1e14_per_cm2": {"Ba": 3.63, "Nb": 3.63}, "method": "Learned potentials made this structure. NEP89 quenched the two films, and PET-MAD relaxed them, and then, with every mass set to 25 u, melted the middle of the stack at 5000 K, held it at 3200 K for 4.5 ps, cooled it to 1400 K in 9 ps and then to 100 K, and relaxed it. r²SCAN at 500 eV (PAW, Γ point, dipole correction) then relaxed it for up to 12 steps, towards 0.12 eV/Å. Atoms tagged 0 stayed where the potentials put them, and those tagged 2 moved as one body. The undoped stacks' and crystalline oxides' values were calculated beforehand in the DFT code, with the same PAW files. A threshold shift is the vacuum step of a blank, which is the same stack with a layer of HfO₂, less this stack's.", "check_against_measurements": "This method missed its check: for six elements, differences between mean shifts were 0.32 V off, where 0.25 was allowed and predicting no change gives 0.44. That supports a large change's direction, and not its size. The other quantities are unchecked. No measured shift was compared for Ba. No measured shift was compared for Nb.", "limits": "There is no silicon channel, gate metal or fixed charge, and the layer was put at the interface by hand. The potentials have no explicit long-range electrostatics. PET-MAD's energies favour large dipoles more than r²SCAN's do, so it probably exaggerates differences between layers. The slab's free faces can set its gap. The melt's height is fixed by an assumed volume for each oxide, which the added thickness mostly repeats.", "note": "This is one small glass. Its step scatters from glass to glass by 0.6 to 1.2 V, depending on the layer, so only the mean of many is a prediction. A state's shares are as the DFT code divides it among the atoms, and another division would give other shares.", "zero_of_the_shifts": "The blank only adds HfO₂ to HfO₂, which should shift nothing, yet its vacuum step lies 0.26 ± 0.05 V from that of the stack with no layer, for an unknown cause. So the zero of these shifts is unsure by about that much, and those from the blank were mostly more negative than the measured ones.", "threshold_shift_of_all_cells_V": {"mean": -0.804, "standard_error": 0.074, "cells": 128, "mean_from_the_stack_with_no_layer": -0.539}, "r2SCAN": {"vacuum_step_hafnia_less_silica_eV": -0.975, "slab_gap_eV": 3.183, "highest_filled_state_shares": {"O": 0.92, "Si": 0.03, "Hf": 0.0, "Nb": 0.0, "Ba": 0.04}, "lowest_empty_state_shares": {"O": 0.33, "Si": 0.0, "Hf": 0.09, "Nb": 0.58, "Ba": 0.0}, "threshold_shift_V": -0.685, "largest_force_left_eV_per_angstrom": 0.043, "dopants": {"Ba": {"effective_coordination_number": 5.5, "oxygen_bond_angstrom": 2.708, "share_of_its_oxygens_on_Si": 0.59, "share_of_its_oxygens_on_Hf": 0.41}, "Nb": {"effective_coordination_number": 4.62, "oxygen_bond_angstrom": 1.91, "share_of_its_oxygens_on_Si": 0.18, "share_of_its_oxygens_on_Hf": 0.59}}, "Si_O_Si_bridges": 43, "oxygens_on_one_Si": 10, "O_O_bonds": 0}, "structure_from_the_learned_potentials": {"cell_angstrom": [10.5, 10.5, 30.0], "elements": "O O O O O O Si O O O O Si O Si O O O O O O Si Si O O O Si O O Si Si O O Si O O O Si Si O O O Si O Si O Si O O O O O Si Si Si O O Si Si O Si O Si O Si O O O Si O O O Si O Hf Hf O O Hf O Hf Hf O O Hf O O Hf O O O O O Hf Hf Hf O O O O O O Hf O Hf O O O Hf O Hf O Hf Hf Hf O O Hf O O O O O O Hf O O O O O O O O Hf O O O Hf Hf O O Hf Hf O O Nb O Ba O O Ba O O O O Nb Nb O O O Nb Ba O O Ba O O", "tags": "0111001010010010101010111001010000101100101101000110011100100100110111011222112211222222211111112221222212221112211111212111122211211221212221111111111111111111111111", "positions_angstrom": [[5.513, 0.102, 5.672], [7.505, 4.714, 19.038], [2.167, 7.257, 11.156], [6.026, 7.061, 10.44], [1.048, 9.253, 6.435], [4.401, 6.578, 8.56], [4.314, 3.59, 9.875], [0.268, 1.223, 5.631], [7.888, 10.216, 18.807], [9.171, 1.807, 7.617], [7.974, 6.078, 5.502], [5.287, 3.45, 15.804], [6.774, 4.021, 6.481], [9.333, 6.546, 8.244], [7.039, 1.32, 12.525], [2.059, 8.61, 8.749], [9.668, 0.584, 9.877], [5.366, 3.629, 8.562], [9.158, 6.15, 9.818], [2.837, 3.448, 9.122], [4.974, 7.784, 9.492], [8.251, 4.642, 6.281], [1.686, 2.254, 11.302], [8.123, 7.306, 12.237], [6.107, 3.106, 14.4], [6.03, 10.327, 8.686], [4.247, 4.987, 6.518], [6.729, 0.093, 10.188], [10.263, 1.562, 8.769], [2.315, 8.633, 10.348], [8.074, 7.434, 7.69], [4.642, 2.486, 6.263], [9.298, 1.867, 5.997], [9.106, 3.44, 5.559], [8.938, 10.152, 12.017], [2.879, 0.58, 6.171], [7.258, 10.401, 11.766], [1.437, 5.979, 11.804], [4.71, 0.629, 8.145], [7.489, 8.835, 5.576], [1.33, 4.843, 10.704], [4.408, 0.924, 6.555], [2.089, 5.479, 13.209], [10.101, 9.879, 10.859], [7.22, 0.104, 7.632], [5.768, 5.748, 11.418], [5.75, 8.758, 8.449], [9.016, 5.047, 7.67], [2.831, 7.26, 6.615], [10.44, 6.51, 12.134], [1.242, 9.723, 11.051], [1.318, 0.357, 6.551], [1.547, 7.996, 7.342], [1.542, 3.323, 10.172], [0.505, 3.94, 15.307], [4.421, 4.998, 10.812], [7.268, 7.373, 6.256], [4.265, 6.544, 6.938], [6.454, 9.198, 12.45], [5.257, 3.793, 6.95], [1.049, 0.831, 8.088], [6.79, 7.723, 13.069], [5.643, 7.14, 6.296], [7.098, 10.354, 6.02], [4.865, 2.446, 10.802], [3.948, 8.783, 10.332], [0.276, 7.023, 7.624], [6.49, 1.51, 14.122], [7.021, 4.807, 11.446], [0.138, 3.012, 9.335], [8.124, 0.929, 5.359], [9.269, 7.044, 11.164], [2.201, 1.951, 20.545], [0.49, 1.861, 24.211], [0.49, 7.116, 24.209], [5.743, 3.014, 24.632], [5.689, 4.621, 20.946], [4.033, 6.102, 20.476], [9.244, 8.266, 24.634], [9.241, 9.701, 23.105], [0.552, 0.732, 20.564], [9.263, 10.049, 20.959], [2.235, 8.263, 24.635], [7.49, 7.117, 24.214], [7.49, 0.612, 22.624], [3.989, 0.612, 22.622], [2.24, 4.45, 23.112], [5.741, 8.265, 24.641], [9.241, 5.823, 24.582], [2.285, 7.217, 20.88], [7.742, 1.153, 15.092], [2.694, 5.851, 16.363], [0.369, 2.1, 16.25], [2.238, 8.614, 19.421], [7.332, 6.114, 20.557], [0.613, 9.956, 18.998], [7.494, 3.338, 22.817], [3.99, 5.863, 22.627], [0.493, 5.854, 22.629], [9.609, 0.572, 16.799], [0.492, 3.329, 22.82], [3.99, 7.114, 24.213], [5.737, 0.574, 24.579], [2.239, 9.699, 23.104], [0.428, 4.522, 18.978], [0.49, 8.578, 22.811], [2.243, 5.821, 24.583], [5.742, 4.454, 23.108], [4.697, 7.907, 16.0], [5.771, 3.325, 19.238], [3.575, 7.211, 18.669], [5.74, 9.702, 23.11], [9.244, 4.452, 23.111], [7.747, 1.164, 17.167], [5.745, 9.991, 20.96], [9.266, 4.837, 20.954], [2.435, 3.389, 19.148], [5.729, 1.953, 20.724], [2.238, 3.011, 24.64], [8.614, 8.31, 17.096], [3.991, 3.337, 22.823], [6.248, 7.039, 17.792], [2.222, 4.702, 20.844], [4.03, 0.707, 20.428], [7.53, 2.17, 19.093], [9.239, 0.571, 24.578], [3.991, 8.585, 22.824], [0.49, 0.604, 22.626], [3.769, 2.993, 15.662], [3.636, 9.983, 18.901], [7.489, 5.864, 22.63], [0.573, 7.429, 18.96], [7.345, 0.619, 20.53], [9.241, 3.013, 24.637], [5.738, 5.823, 24.582], [4.12, 4.721, 18.853], [7.491, 1.868, 24.207], [0.526, 6.004, 20.448], [7.489, 8.585, 22.823], [2.239, 0.569, 24.576], [3.989, 1.864, 24.208], [9.384, 8.813, 18.951], [4.088, 2.176, 18.9], [5.693, 7.162, 20.579], [9.16, 3.629, 19.101], [9.674, 8.417, 10.346], [3.71, 0.504, 16.455], [7.203, 7.942, 14.632], [1.286, 0.865, 15.08], [9.94, 9.441, 14.813], [6.087, 2.67, 17.056], [9.152, 3.035, 17.338], [5.635, 6.601, 12.855], [8.855, 7.352, 20.19], [4.425, 6.456, 17.057], [1.406, 5.533, 15.036], [9.78, 2.21, 20.185], [6.372, 10.057, 16.797], [0.354, 6.947, 15.122], [6.793, 8.295, 16.512], [3.383, 2.236, 13.074], [2.244, 9.93, 21.037], [1.562, 2.288, 17.758], [7.522, 2.94, 10.203], [5.36, 5.046, 16.163], [5.157, 0.666, 14.289]]}, "structure_after_r2SCAN": {"cell_angstrom": [10.5, 10.5, 30.0], "elements": "O O O O O O Si O O O O Si O Si O O O O O O Si Si O O O Si O O Si Si O O Si O O O Si Si O O O Si O Si O Si O O O O O Si Si Si O O Si Si O Si O Si O Si O O O Si O O O Si O Hf Hf O O Hf O Hf Hf O O Hf O O Hf O O O O O Hf Hf Hf O O O O O O Hf O Hf O O O Hf O Hf O Hf Hf Hf O O Hf O O O O O O Hf O O O O O O O O Hf O O O Hf Hf O O Hf Hf O O Nb O Ba O O Ba O O O O Nb Nb O O O Nb Ba O O Ba O O", "tags": "0111001010010010101010111001010000101100101101000110011100100100110111011222112211222222211111112221222212221112211111212111122211211221212221111111111111111111111111", "positions_angstrom": [[5.513, 0.102, 5.672], [7.57, 4.484, 18.89], [2.232, 7.268, 11.152], [6.012, 7.033, 10.428], [1.048, 9.253, 6.435], [4.401, 6.578, 8.56], [4.312, 3.564, 9.87], [0.268, 1.223, 5.631], [7.999, 10.023, 18.672], [9.171, 1.807, 7.617], [7.974, 6.078, 5.502], [5.383, 3.318, 15.726], [6.774, 4.021, 6.481], [9.333, 6.546, 8.244], [7.092, 1.289, 12.456], [2.059, 8.61, 8.749], [9.675, 0.59, 9.885], [5.366, 3.629, 8.562], [9.147, 6.135, 9.81], [2.837, 3.448, 9.122], [4.976, 7.784, 9.486], [8.251, 4.642, 6.281], [1.632, 2.36, 11.327], [8.124, 7.288, 12.176], [6.212, 3.003, 14.333], [6.03, 10.327, 8.686], [4.247, 4.987, 6.518], [6.744, 0.086, 10.164], [10.263, 1.562, 8.769], [2.341, 8.641, 10.338], [8.074, 7.434, 7.69], [4.642, 2.486, 6.263], [9.298, 1.867, 5.997], [9.106, 3.44, 5.559], [8.947, 10.081, 11.989], [2.879, 0.58, 6.171], [7.28, 10.362, 11.722], [1.455, 5.99, 11.741], [4.71, 0.629, 8.145], [7.489, 8.835, 5.576], [1.285, 4.92, 10.582], [4.408, 0.924, 6.555], [2.114, 5.414, 13.105], [10.113, 9.862, 10.832], [7.22, 0.104, 7.632], [5.747, 5.723, 11.41], [5.75, 8.758, 8.449], [9.016, 5.047, 7.67], [2.831, 7.26, 6.615], [10.477, 6.573, 12.095], [1.249, 9.713, 11.04], [1.318, 0.357, 6.551], [1.547, 7.996, 7.342], [1.522, 3.372, 10.144], [0.621, 3.76, 15.187], [4.407, 4.963, 10.812], [7.268, 7.373, 6.256], [4.265, 6.544, 6.938], [6.452, 9.169, 12.39], [5.257, 3.793, 6.95], [1.049, 0.831, 8.088], [6.796, 7.698, 13.017], [5.643, 7.14, 6.296], [7.098, 10.354, 6.02], [4.847, 2.396, 10.78], [3.97, 8.813, 10.32], [0.276, 7.023, 7.624], [6.558, 1.414, 14.051], [6.996, 4.782, 11.453], [0.135, 3.021, 9.304], [8.124, 0.929, 5.359], [9.287, 7.056, 11.124], [2.258, 1.698, 20.378], [0.555, 1.594, 24.064], [0.556, 6.849, 24.062], [5.808, 2.747, 24.486], [5.754, 4.365, 20.802], [4.094, 5.851, 20.348], [9.309, 7.999, 24.487], [9.306, 9.434, 22.958], [0.618, 0.482, 20.426], [9.338, 9.781, 20.813], [2.301, 7.997, 24.488], [7.555, 6.85, 24.067], [7.555, 0.345, 22.478], [4.055, 0.345, 22.476], [2.306, 4.183, 22.966], [5.806, 7.998, 24.495], [9.306, 5.556, 24.436], [2.344, 6.965, 20.755], [7.81, 1.001, 14.99], [2.804, 5.705, 16.218], [0.446, 1.906, 16.093], [2.296, 8.37, 19.298], [7.384, 5.871, 20.414], [0.687, 9.721, 18.847], [7.559, 3.071, 22.671], [4.056, 5.596, 22.48], [0.559, 5.588, 22.483], [9.698, 0.38, 16.65], [0.557, 3.062, 22.673], [4.055, 6.847, 24.067], [5.803, 0.307, 24.432], [2.305, 9.432, 22.957], [0.505, 4.286, 18.833], [0.556, 8.312, 22.664], [2.308, 5.554, 24.437], [5.807, 4.187, 22.961], [4.802, 7.75, 15.899], [5.834, 3.089, 19.102], [3.643, 6.979, 18.562], [5.805, 9.435, 22.963], [9.309, 4.185, 22.964], [7.854, 0.989, 17.056], [5.815, 9.736, 20.804], [9.331, 4.583, 20.795], [2.505, 3.144, 18.993], [5.789, 1.696, 20.576], [2.304, 2.744, 24.494], [8.687, 8.125, 16.974], [4.056, 3.07, 22.676], [6.31, 6.891, 17.738], [2.295, 4.443, 20.702], [4.091, 0.461, 20.282], [7.613, 1.964, 18.994], [9.305, 0.304, 24.431], [4.057, 8.318, 22.678], [0.555, 0.338, 22.479], [3.86, 2.883, 15.572], [3.692, 9.74, 18.762], [7.555, 5.597, 22.483], [0.631, 7.184, 18.847], [7.404, 0.369, 20.395], [9.306, 2.746, 24.491], [5.804, 5.556, 24.435], [4.187, 4.491, 18.704], [7.556, 1.601, 24.06], [0.608, 5.746, 20.309], [7.555, 8.319, 22.676], [2.304, 0.302, 24.429], [4.055, 1.597, 24.062], [9.459, 8.58, 18.835], [4.156, 1.935, 18.763], [5.742, 6.908, 20.483], [9.223, 3.401, 18.974], [9.692, 8.415, 10.272], [3.793, 0.357, 16.372], [7.264, 7.903, 14.558], [1.379, 0.691, 14.92], [9.994, 9.221, 14.706], [6.165, 2.494, 16.956], [9.229, 2.836, 17.196], [5.624, 6.589, 12.835], [8.882, 7.114, 20.042], [4.516, 6.288, 16.953], [1.47, 5.379, 14.941], [9.866, 1.965, 20.032], [6.432, 9.913, 16.733], [0.386, 6.758, 15.079], [6.85, 8.153, 16.456], [3.38, 2.072, 13.037], [2.309, 9.678, 20.896], [1.653, 2.05, 17.59], [7.551, 2.94, 10.199], [5.502, 4.904, 16.089], [5.226, 0.571, 14.209]]}, "run_times": ["melt and quench of 2 cells with the learned potential PET-MAD, 64 runs (166 atoms): 2,887 to 5,037 s each on 4 vCPUs (AMD EPYC, Intel Xeon).", "r²SCAN relaxation, 128 runs (166 atoms): 111 to 1,310 s each on 16 vCPUs (AMD EPYC, Intel Xeon).", "HSE06 single point, 4 runs (166 atoms): 377 to 458 s each on 16 vCPUs (AMD EPYC)."]}